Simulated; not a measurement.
{"formula": "Ca3SiO", "space_group": "Pnma", "property": "point defect", "of": {"defect": "B on Si's site"}, "method": {"name": "HSE06 supercell at one k-point, with the atoms held where r²SCAN left them after a search in PBEsol, and corrected for its size", "program": "VASP 6.6.1, with our DFT code for the band gap and the permittivities, and pydefect 0.10.1 for the correction", "known_error": "Only two deep acceptors' levels were checked, which were 0.06 and 0.13 eV deeper than measured."}, "notes": ["Charges from +1 to −1 were calculated, in a supercell of 80 atoms whose images lie 13.3 Å apart. There, at one mean-value k-point, away from Γ, VASP relaxed nine defect structures with PBEsol, and then, with r²SCAN, the best at each charge that the defect held. A relaxation stops, often at its first step in the second functional, once it is predicted to gain under 4 meV more in the first or 8 meV in the second, and that gain is counted. One that runs out of steps may have up to 50 meV left. The size correction (after Kumagai and Oba) uses a static permittivity of 28 to 32 by axis, from our DFT code's perturbation theory with r²SCAN. That functional gives this crystal a direct gap of only 0.33 eV, so the permittivity is a rough one, from a coarse k-mesh that avoids the points of high symmetry.", "Only the nearest neighbours are listed, so longer bonds may be left out."], "caution": "The crystal's structure or ground state is in some doubt; see the notes after the results.", "structure": {"cell": {"a": 6.638, "b": 9.396, "c": 6.656}, "sites": [["Ca", "4c", -0.0016, 0.25, 0.035], ["Ca", "8d", 0.2366, 0.5177, 0.2634], ["Si", "4c", 0.0055, 0.25, 0.5009], ["O", "4a", 0, 0, 0]], "relaxed_in": "r²SCAN", "starting_structure": "a measured one from the Crystallography Open Database"}, "values": {"host_band_gap_eV": 0.61, "stable_charges": [0, -1], "transition_levels": [{"charges": "0/-1", "above_valence_band_eV": 0.15, "below_conduction_band_eV": 0.46}]}, "ground_state": {"method": "r²SCAN", "program": "our DFT code", "energy_above_hull_meV_per_atom": 0, "magnetic_order": "none"}, "notes_on_the_results": {"notes": ["VASP then ran HSE06 on three of the defect's structures and on the perfect cell, with the atoms held. Those are the states that were stable in r²SCAN or might become so, and the hybrid hasn't tested any other charge. The valence-band top is the perfect cell's highest level, moved by r²SCAN's step from its k-point to the true top, and the gap of 0.6 eV is HSE06's by our DFT code.", "As the Fermi level rises through the gap, the defect's charge goes from 0 to −1. (0/−1) lies 0.15 eV above the valence-band top and 0.46 eV below the conduction-band bottom. No positive state was found to be stable in the gap (though the crossing (+1/0) lies only 0.21 eV inside the valence band).", "Counting from the valence-band top, the study from r²SCAN's energies, in the same gap, has (0/−1) at 0.17 eV.", "At a charge of −1, it has 12 Ca at 2.85 to 3.74 Å, where Si had 12 Ca at 3.10 to 3.56 Å. At a charge of 0, with one unpaired electron and 52% of the atoms' spin on one B, it has 12 Ca at 2.88 to 3.74 Å, where Si had 12 Ca at 3.10 to 3.56 Å.", "The remaining notes are on the crystal's structure and ground state.", "In r²SCAN, a gap as narrow as this crystal's is often half the real one, or less."]}, "run_times": {"this_property": ["Our DFT code, r²SCAN single point (20 atoms, 24 k-points): 11 s on 4 vCPUs (AMD EPYC).", "Our DFT code, HSE06 single point (20 atoms, 32 k-points): 1.8 min on 16 vCPUs (AMD EPYC).", "Our DFT code, r²SCAN single point with band energies (20 atoms, 54 k-points, bands at 4 k-points): 20 s on 4 vCPUs (AMD EPYC).", "Our DFT code, r²SCAN DFPT permittivity and Born charges with their ground state (20 atoms, 24 k-points): 2.4 min on 16 vCPUs (AMD EPYC).", "Our DFT code, r²SCAN DFPT Γ-point phonons with their ground state (20 atoms, 24 k-points): 23 min on 16 vCPUs (AMD EPYC).", "pydefect, finite-size charge corrections, 11 runs: 2 to 3 s each on 4 vCPUs, summing to 24 s.", "Its runs, timed or not, include those on the perfect crystal, and the semilocal search for the defect's structures."]}}